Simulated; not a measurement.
{"formula": "Bi2Cu2Al2S3Cl8", "space_group": "P6_3/m", "property": "electric field gradients and quadrupole couplings", "method": {"name": "r²SCAN+rVV10", "program": "dft", "known_error": "In our tests on 74 crystals, 83 quadrupole couplings of various elements lay typically 10% from the measured ones, and within 25% four times in five, though small ones can be far off."}, "notes": ["The gradients are for atoms at rest. Vzz is the tensor's principal value of largest size. A coupling is the size of eQVzz/h, for the isotope's tabulated quadrupole moment Q (Stone, IAEA, INDC(NDS)-0833, 2021, and for Bi arXiv:2503.19488). A site's number counts its element's sites in the structure's order. The gradients are calculated with harder PAW data than usual, which can change the gradients at elements other than Bi by about a tenth.", "Spin–orbit coupling is left out, which can move the gradients at and beside Bi. In our tests it moved some heavy elements' by next to nothing, and Bi's in Bi₂Se₃ by over half.", "The remaining notes are on the crystal's structure and ground state.", "r²SCAN+rVV10 puts Cu's and Ag's filled d levels too high, so such a compound's gap is typically 1 to 2 eV too narrow, and can close.", "With spin–orbit coupling a gap in r²SCAN+rVV10 is usually too narrow, so it needn't be nearer the real one than the gap without."], "caution": "The crystal's structure or ground state is in some doubt; see the notes after the results.", "structure": {"cell": {"a": 6.538, "c": 22.747}, "sites": [["Bi", "4f", "1/3", "2/3", 0.6738], ["Cu", "2a", 0, 0, 0.25], ["Cu", "2c", "1/3", "2/3", 0.25], ["Al", "4f", "1/3", "2/3", 0.0775], ["S", "6h", 0.3532, 0.0203, 0.25], ["Cl", "4f", "1/3", "2/3", 0.515], ["Cl", "12i", 0.0871, 0.7592, 0.1146]], "relaxed_in": "r²SCAN+rVV10", "starting_structure": "a calculated one from the Materials Project"}, "values": {"sites": {"Bi": {"Vzz_1e21_V_per_m2": -30.2, "asymmetry": 0.0, "Vzz_axis": "along c", "isotope": "209Bi", "quadrupole_coupling_size_MHz": 309, "highest_NQR_line_MHz": 51.4}, "Cu1": {"Vzz_1e21_V_per_m2": 9.96, "asymmetry": 0.0, "isotope": "63Cu", "quadrupole_coupling_size_MHz": 53.0, "highest_NQR_line_MHz": 26.5}, "Cu2": {"Vzz_1e21_V_per_m2": 9.97, "asymmetry": 0.0, "isotope": "63Cu", "quadrupole_coupling_size_MHz": 53.1, "highest_NQR_line_MHz": 26.5}, "Al": {"Vzz_1e21_V_per_m2": -1.45, "asymmetry": 0.0, "isotope": "27Al", "quadrupole_coupling_size_MHz": 5.13, "highest_NQR_line_MHz": 1.54}, "S": {"Vzz_1e21_V_per_m2": -6.56, "asymmetry": 0.34, "isotope": "33S", "quadrupole_coupling_size_MHz": 11.0, "highest_NQR_line_MHz": 5.61}, "Cl1": {"Vzz_1e21_V_per_m2": 13.4, "asymmetry": 0.0, "isotope": "35Cl", "quadrupole_coupling_size_MHz": 26.4, "highest_NQR_line_MHz": 13.2}, "Cl2": {"Vzz_1e21_V_per_m2": 10.4, "asymmetry": 0.56, "isotope": "35Cl", "quadrupole_coupling_size_MHz": 20.5, "highest_NQR_line_MHz": 10.8}}}, "ground_state": {"method": "r²SCAN+rVV10", "program": "dft", "energy_above_hull_meV_per_atom": 8, "magnetic_order": "none"}, "notes_on_the_results": {"notes": ["By Löwdin's projections, Bi's p orbital along the axis of Vzz holds 0.76 electrons, and the two across it 0.67 each on average. These counts move charge from anions to cations, so they compare only between sites with like neighbours, and to about 0.03 electron. In our tests an imbalance of under 0.2 electron followed the gradient poorly.", "The remaining notes are on the crystal's structure and ground state.", "The ground state's band edges weren't searched for again with spin–orbit coupling, so its gap with that may be too wide."]}, "run_times": {"this_property": ["r²SCAN+rVV10 single point with electric field gradients (34 atoms, 72 k-points, 800 eV cutoff): 64 s on 16 vCPUs (AMD EPYC).", "r²SCAN+rVV10 single point (34 atoms, 72 k-points): 38 s on 16 vCPUs (AMD EPYC).", "Together these used 27 vCPU-minutes."]}}